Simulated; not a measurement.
{"formula": "KAgSe", "space_group": "P6_3/mmc", "property": "electric field gradients and quadrupole couplings", "method": {"name": "r²SCAN+rVV10", "program": "dft", "known_error": "In our tests on 74 crystals, 83 quadrupole couplings of various elements lay typically 10% from the measured ones, and within 25% four times in five, though small ones can be far off."}, "notes": ["The gradients are for atoms at rest. Vzz is the tensor's principal value of largest size. A coupling is the size of eQVzz/h, for the isotope's tabulated quadrupole moment Q (Stone, IAEA, INDC(NDS)-0833, 2021).", "The remaining notes are on the crystal's structure and ground state.", "r²SCAN+rVV10 puts Cu's and Ag's filled d levels too high, so such a compound's gap is typically 0.6 to 1.1 eV too narrow, and can close."], "values": {"sites": {"K": {"Vzz_1e21_V_per_m2": -0.39, "asymmetry": 0.0, "Vzz_axis": "along c", "isotope": "39K", "quadrupole_coupling_size_MHz": 0.572, "highest_NQR_line_MHz": 0.286}, "Ag": {"Vzz_1e21_V_per_m2": 18.9, "asymmetry": 0.0}, "Se": {"Vzz_1e21_V_per_m2": -15.6, "asymmetry": 0.0}}}, "structure": {"cell": {"a": 4.523, "c": 8.952}, "sites": [["K", "2a", 0, 0, 0], ["Ag", "2c", "1/3", "2/3", 0.25], ["Se", "2d", "1/3", "2/3", 0.75]], "relaxed_in": "r²SCAN+rVV10", "starting_structure": "a calculated one from the Alexandria database"}, "ground_state": {"method": "r²SCAN+rVV10", "program": "dft", "energy_above_hull_meV_per_atom": 0, "magnetic_order": "none"}, "run_times": {"this_property": ["r²SCAN+rVV10 single point with electric field gradients (6 atoms, 320 k-points): 14 s on 4 vCPUs (Intel Xeon)."]}}